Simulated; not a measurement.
{"formula": "AgNb3VS8", "space_group": "R3m", "property": "electric field gradients and quadrupole couplings", "method": {"name": "r²SCAN+rVV10", "program": "dft", "known_error": "In our tests on 74 crystals, none a known magnet or with a U, 83 quadrupole couplings lay typically 10% from the measured ones, but small ones can be far off, and in four salts with nearly degenerate d orbitals Fe's Mössbauer splittings were mostly 1.6 to 3 times too large."}, "notes": ["The gradients are for atoms at rest. Vzz is the tensor's principal value of largest size. A coupling is the size of eQVzz/h, for the isotope's tabulated quadrupole moment Q (Stone, IAEA, INDC(NDS)-0833, 2021). A site's number counts its element's sites in the structure's order.", "The gradients are those of the magnetic state, whose order, uneven filling of the orbitals or slight distortion can give a site a gradient or an asymmetry that the structure's symmetry forbids. Where it makes a site's atoms differ, the largest is given. An NQR line leaves out the hyperfine field of that order, which would split it.", "The remaining notes are on the crystal's structure and ground state.", "Without a U, r²SCAN+rVV10 can turn an insulating sulfide or selenide with moments into a metal, as r²SCAN did GaV₄S₈ in our tests, though most such metals had no gap in HSE06 either.", "r²SCAN+rVV10 can give a metal moments that are too large, or that the real one lacks, and can choose the wrong order."], "caution": "The crystal's structure or ground state is in some doubt; see the notes after the results.", "structure": {"cell": {"a": 3.32, "c": 75.868}, "sites": [["Ag", "3a", 0, 0, 0], ["Nb", "3a", 0, 0, 0.0457], ["Nb", "3a", 0, 0, 0.5357], ["Nb", "3a", 0, 0, 0.6143], ["V", "3a", 0, 0, 0.1227], ["S", "3a", 0, 0, 0.1817], ["S", "3a", 0, 0, 0.223], ["S", "3a", 0, 0, 0.4371], ["S", "3a", 0, 0, 0.4751], ["S", "3a", 0, 0, 0.6913], ["S", "3a", 0, 0, 0.7325], ["S", "3a", 0, 0, 0.9275], ["S", "3a", 0, 0, 0.9683]], "relaxed_in": "r²SCAN+rVV10", "starting_structure": "a calculated one, made by putting other elements into a structure from the Materials Project or the Crystallography Open Database and relaxing it with the learned potential PET-OMat"}, "values": {"sites": {"Ag": {"Vzz_1e21_V_per_m2": -11.1, "asymmetry": 0.0}, "Nb1": {"Vzz_1e21_V_per_m2": -1.79, "asymmetry": 0.0, "Vzz_axis": "along c", "isotope": "93Nb", "quadrupole_coupling_size_MHz": 13.9, "highest_NQR_line_MHz": 2.31}, "Nb2": {"Vzz_1e21_V_per_m2": -7.67, "asymmetry": 0.0, "Vzz_axis": "along c", "isotope": "93Nb", "quadrupole_coupling_size_MHz": 59.4, "highest_NQR_line_MHz": 9.89}, "Nb3": {"Vzz_1e21_V_per_m2": -4.78, "asymmetry": 0.0, "Vzz_axis": "along c", "isotope": "93Nb", "quadrupole_coupling_size_MHz": 37.0, "highest_NQR_line_MHz": 6.16}, "V": {"Vzz_1e21_V_per_m2": -6.77, "asymmetry": 0.0, "isotope": "51V", "quadrupole_coupling_size_MHz": 8.51, "highest_NQR_line_MHz": 1.82}, "S1": {"Vzz_1e21_V_per_m2": -2.96, "asymmetry": 0.0, "isotope": "33S", "quadrupole_coupling_size_MHz": 4.97, "highest_NQR_line_MHz": 2.49}, "S2": {"Vzz_1e21_V_per_m2": -2.68, "asymmetry": 0.0, "isotope": "33S", "quadrupole_coupling_size_MHz": 4.51, "highest_NQR_line_MHz": 2.25}, "S3": {"Vzz_1e21_V_per_m2": -4.47, "asymmetry": 0.0, "isotope": "33S", "quadrupole_coupling_size_MHz": 7.5, "highest_NQR_line_MHz": 3.75}, "S4": {"Vzz_1e21_V_per_m2": -4.88, "asymmetry": 0.0, "isotope": "33S", "quadrupole_coupling_size_MHz": 8.19, "highest_NQR_line_MHz": 4.1}, "S5": {"Vzz_1e21_V_per_m2": 2.23, "asymmetry": 0.0, "isotope": "33S", "quadrupole_coupling_size_MHz": 3.73, "highest_NQR_line_MHz": 1.87}, "S6": {"Vzz_1e21_V_per_m2": -1.88, "asymmetry": 0.0, "isotope": "33S", "quadrupole_coupling_size_MHz": 3.15, "highest_NQR_line_MHz": 1.58}, "S7": {"Vzz_1e21_V_per_m2": -1.3, "asymmetry": 0.0, "isotope": "33S", "quadrupole_coupling_size_MHz": 2.18, "highest_NQR_line_MHz": 1.09}, "S8": {"Vzz_1e21_V_per_m2": 3.13, "asymmetry": 0.0, "isotope": "33S", "quadrupole_coupling_size_MHz": 5.24, "highest_NQR_line_MHz": 2.62}}}, "ground_state": {"method": "r²SCAN+rVV10", "program": "dft", "energy_above_hull_meV_per_atom": 46, "magnetic_order": "ferromagnetic", "kind_of_order_is_decided_in_this_method": false}, "notes_on_the_results": {"notes": ["By Löwdin's projections, Nb1's d orbitals hold 4.16 electrons, and dxy + dx²−y² − (dxz + dyz)/2 − dz² is +0.10, with z along the axis of Vzz; Nb2's d orbitals hold 4.00 electrons, and dxy + dx²−y² − (dxz + dyz)/2 − dz² is +0.02, with z along the axis of Vzz; Nb3's d orbitals hold 4.13 electrons, and dxy + dx²−y² − (dxz + dyz)/2 − dz² is +0.02, with z along the axis of Vzz. These counts move charge from anions to cations, so they compare only between sites with like neighbours, and to about 0.03 electron. A positive imbalance makes Vzz more positive, but uneven p orbitals, which aren't counted, often outweigh it.", "At Ag, V, S1, S2, S3, S4, S5, S6, S7 and S8, a coarser mesh of k-points may change the gradient by up to a quarter, or by 0.04 × 10²¹ V/m² where it is small.", "The remaining notes are on the crystal's structure and ground state.", "The crystal's relaxation moved far from the starting structure.", "The magnetic order is undecided, since the lowest states are too close to rank with confidence.", "The Nb and V ions lie on a symmetry axis and, by a rough count from the net moment, may have their d level partly filled. Uniform strains that split it led to no clearly lower state, but no run started from a Jahn–Teller distortion that alternates from ion to ion. So r²SCAN+rVV10 could have missed a gap that needs such a distortion, or an order of the orbitals or charges."]}, "run_times": {"this_property": ["r²SCAN+rVV10 single point with electric field gradients, 4 runs (13 atoms, spin-polarised): from 76 s (484 k-points) to 3.4 min (722 k-points) on 16 vCPUs (AMD EPYC), summing to 9.4 min.", "r²SCAN+rVV10 single point (13 atoms, 512 k-points, spin-polarised): 65 s on 16 vCPUs (AMD EPYC).", "Together these used 2.8 vCPU-hours."]}}